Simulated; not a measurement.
{"film": "amorphous InGaZnO₄ (cooled at 270 K/ps)", "defect": "one added H", "method": "Plane-wave PAW DFT in VASP 6.6.1, with the potentials In_d, Ga_d_GW, Zn, O and H, at 450 eV, in a periodic amorphous cell of about 72 metal atoms, made self-consistent at the one k-point (¼, ¼, ¼). Each run begins with a rough one in PBEsol, which in a charged cell gives a BRMIX warning, as it starts from neutral atoms. Every run is a single point at a structure that r²SCAN relaxed in our DFT code, in a cell that a learned potential had quenched. A defect's structure is a minimum from a search about one site. It needn't be the lowest there, nor its charge the stable one. The cell has one defect for about 100 O, and a uniform background cancels any charge. Its O are matched to the perfect film's by the least movement, which also names any vacant site, and a distance from the defect is from the nearest of that site and its H. r²SCAN and LAK are meta-GGAs, and HSE06 is a screened hybrid. A shift is a core electron's binding energy, as XPS sees it, less its element's mean in the perfect cell. An initial-state shift has no hole, and is that of the depth of r²SCAN's 1s level, for the metals too. A shift with the hole comes from the cost in total energy of taking an electron from one atom's O 1s, In 3d, Ga 2p or Zn 2p shell and out of the cell, while the valence electrons relax, without spin, and the atoms and the other core electrons are held. That cost less the 1s level's depth is set against its mean over eight O, or two atoms of that metal, drawn at random from the perfect cell, and the difference is added to the initial-state shift. A defect's cell is aligned with the perfect one on the levels of the half of the atoms that lie furthest from the defect. The atoms described are any hydroxyl's O, the nearest metal to any H on metal and, where electrons are trapped, the nearby metal or pair of metals whose spheres gain most s electrons in r²SCAN. Beside an H, those must also match the metals that hold the electrons in our DFT code. If that leaves no O or no metal, the most changed one is added, which is that within 4 Å whose 1s level the defect moves most, up or down. In, Ga and Zn count as bonded to O within 2.65, 2.35 and 2.5 Å, and to H within 2.45, 2.2 and 2.25, and H to O within 1.3.", "film's_making": "The film is modelled by 8 cubic, periodic and stoichiometric cells of 168 atoms, with no surface and no hydrogen of their own. A learned potential cooled each from a melt, at 270 K/ps from 1,900 to 700 K, at no pressure. r²SCAN relaxed the cells to zero pressure, though a cube keeps a shear stress of about 1 GPa, and aged them: it put a vacancy (neutral, and +2) or a proton at each O, or a hydride beside each metal atom, relaxed, undid that and relaxed again, and kept any form that was over 0.04 eV lower with no O–O or metal–metal bond. A wider search can still find lower ones. A sputtered or ALD film isn't made so, and its structure may differ.", "known_errors": "An initial-state shift can have the wrong sign beside a defect: in our first 450 or so defects, r²SCAN's hole added 0.4 to 1.0 eV at a hydroxyl, and took 0.3 to 1.0 eV from a metal with trapped electrons, 0.2 ± 0.1 from a hydride's metal and 0.1 ± 0.2 from an O beside a vacancy. Beside a charged defect that was alone, with no free carriers, the shifts would be roughly 0.2 eV higher for each positive charge and lower for each negative one, which can be 100% of them, and that isn't added. The few drawn atoms leave the zero of the shifts with a hole unsure by about 0.04 eV, or 8% of a shift of 0.5 eV. In five defects' cells, a cutoff of 600 eV or four k-points moved r²SCAN's shifts by at most 0.01 eV, or 2% of their mean size. Between gases, such shifts were within about 5% of those of PySCF with all electrons, though each metal had only two or three gases. No larger cell was tried, and no second code has repeated a film.", "lab_check": "Against hydroxyls' measured O 1s shifts in eight crystalline hydroxides and oxyhydroxides, r²SCAN's were 14% (0.16 eV) off on average, mostly too small, which passes our bar of 25%. LAK's and HSE06's were 12% off. In amorphous InGaZnO₄, ZnGa₂O₄ and ZnAl₂O₄, seven separations of O 1s from a metal's line, less the same in that metal's own oxide, were 92% (0.23 eV) off in r²SCAN, which misses that bar, though the sources themselves scatter by 0.1 to 0.3 eV. The shifts of metal–metal bonds in GaSe and InSe had the right sign and were 33% too small, but are too few for a test. No shift at a vacancy or a hydride was checked.", "series": "XPS shifts: added H atoms in amorphous InGaZnO₄ (cooled at 270 K/ps)", "cell": {"name": "cell 1, site 158", "atoms_with_no_defect": "In24 Ga24 Zn24 O96", "side_Å": 13.06, "film's_density_g/cm³": 5.75}, "charge": "−1", "hydrogen_is": "a hydroxyl", "atoms_within_4_Å_of_the_defect_or_described_below,_by_their_numbers_in_this_cell,_xyz_in_Å": "H 168: 0.00 0.00 0.00; O 136: -0.56 0.34 0.71; O 158: 1.92 0.93 1.14; Zn 61: -2.09 -0.86 0.92; Zn 58: 0.52 2.30 0.66; In 7: 0.54 -1.00 -2.26; Ga 43: -0.68 1.33 -2.08; In 3: 0.68 -0.30 2.48; O 93: 1.54 -1.86 1.35; O 151: 0.60 2.57 -1.33; Zn 67: 2.87 -0.78 0.43; O 123: 0.08 -2.97 -1.05; O 121: 2.49 -1.56 -1.40; O 114: -1.41 -1.17 2.75; O 87: -2.66 -1.96 -0.54; Ga 31: 0.66 -3.32 0.69; O 161: -2.42 1.91 -1.71; O 102: -1.16 3.12 1.21; O 104: -3.42 0.74 0.84; O 86: 2.11 0.54 -3.14; Ga 47: -2.70 2.29 1.57", "about_this_form": ["Its H is bonded as at charge +1, and metals nearby trap the two further electrons. Except in Ga-rich films with no In, such forms nearly always lie over their site's form at +1 in HSE06, even with the Fermi level at the conduction edge."], "atoms": [{"line": "O 1s of atom 136", "is": "a hydroxyl's O", "neighbours_(and_how_many_O_each_metal_has)": "Zn at 1.95 Å (4 O), Zn at 2.24 Å (5 O), In at 2.25 Å (6 O); H at 0.967 Å", "from_the_defect_Å": 0.97, "in_the_perfect_film": "Ga at 1.84 Å (4 O), Zn at 1.97 Å (4 O), In at 2.04 Å (5 O)", "moved_from_there_Å": 1.78, "initial-state_shift_in_r²SCAN_eV": 0.49, "of_which_the_change_from_the_perfect_film_eV": 0.33, "shift_with_the_hole_eV": {"r²SCAN": 0.98, "LAK": 1.07, "HSE06": 0.97}}, {"line": "In 3d of atom 7", "is": "a metal with a share of the trapped electrons", "neighbours": "O at 2.10, 2.20, 2.36 and 2.37 Å; nearest metal Ga at 2.64 Å", "from_the_defect_Å": 2.53, "in_the_perfect_film": "O at 2.04, 2.10, 2.10, 2.23 and 2.25 Å; nearest metal Zn at 3.12 Å", "moved_from_there_Å": 0.27, "s_electrons_gained_in_r²SCAN": 0.16, "initial-state_shift_in_r²SCAN_eV": 0.28, "of_which_the_change_from_the_perfect_film_eV": 0.1, "shift_with_the_hole_eV": {"r²SCAN": -0.21, "LAK": -0.2, "HSE06": -0.25}}, {"line": "Ga 2p of atom 43", "is": "a metal with a share of the trapped electrons", "neighbours": "O at 1.88, 1.88 and 1.93 Å; nearest metal In at 2.64 Å", "from_the_defect_Å": 2.56, "in_the_perfect_film": "O at 1.84, 1.84, 1.84 and 1.89 Å; nearest metal Zn at 2.79 Å", "moved_from_there_Å": 0.37, "s_electrons_gained_in_r²SCAN": 0.07, "initial-state_shift_in_r²SCAN_eV": 0.12, "of_which_the_change_from_the_perfect_film_eV": 0.31, "shift_with_the_hole_eV": {"r²SCAN": -0.39, "LAK": -0.4, "HSE06": -0.42}}], "other_atoms_within_4_Å": {"columns": "the atom (and its neighbours), its distance from the defect in Å, its initial-state shift in r²SCAN, and the change in that from the perfect film, in eV", "rows": ["O 158 (In2Zn2, was In2Zn) 2.42 -0.59 -0.17", "Zn 61 (4 O) 2.44 0.38 0.34", "Zn 58 (5 O, was 4 O) 2.45 -0.40 -0.27", "In 3 (6 O, was 5 O) 2.59 -0.07 0.23", "O 93 (InGaZn) 2.76 -0.55 -0.24", "O 151 (InGaZn2) 2.95 0.12 -0.05", "Zn 67 (4 O) 3.01 0.01 -0.07", "O 123 (InGa2) 3.16 0.08 -0.17", "O 121 (InGaZn2) 3.26 0.17 0.01", "O 114 (In2GaZn, was In2Zn) 3.31 0.27 0.39", "O 87 (Ga2Zn) 3.35 0.44 0.24", "Ga 31 (4 O) 3.45 -0.46 -0.25", "O 161 (InGaZn) 3.53 -0.02 0.13", "O 102 (GaZn2) 3.54 -0.27 -0.17", "O 104 (In2GaZn) 3.60 0.53 -0.08", "O 86 (In2Zn2) 3.83 -0.08 -0.32", "Ga 47 (4 O) 3.88 0.16 -0.02"]}, "initial-state_shifts_in_r²SCAN_of_the_cell's_95_O_other_than_a_hydroxyl's": {"mean_change_from_the_perfect_film_of_the_11_within_4_Å_eV": -0.04, "greatest_eV": {"here": 0.87, "at_the_same_sites_in_the_perfect_film": 0.82}, "number_over_+0.8_eV": {"here": 1, "at_the_same_sites_in_the_perfect_film": 1}}, "rough_addition_to_the_shifts_beside_the_defect_if_it_were_alone,_with_no_background_or_free_carriers,_as_a_point_charge_in_the_film's_calculated_static_permittivity_eV": -0.21, "mean_seconds_for_one_hole_on_16_vCPUs,_with_the_last_two_starting_from_r²SCAN's_orbitals": {"the start in PBEsol": 225, "r²SCAN": 322, "LAK": 363, "HSE06": 2142}, "run_times": ["r²SCAN ground state, with core levels and field gradients, in VASP, 2 runs (168 to 169 atoms): 602 to 793 s each on 16 vCPUs (AMD EPYC, Intel Xeon).", "single points with a core hole in r²SCAN, then LAK, then HSE06, in VASP, 3 runs (169 atoms): 2,731 to 3,569 s each on 16 vCPUs (Intel Xeon).", "LAK ground state, with core levels and field gradients, in VASP (169 atoms): 763 s on 16 vCPUs (Intel Xeon).", "HSE06 ground state, with core levels and field gradients, in VASP (169 atoms): 3,791 s on 16 vCPUs (AMD EPYC)."]}